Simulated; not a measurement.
{"formula": "SrAlSi2", "space_group": "P-3m1", "property": "Bader charges", "method": {"name": "r²SCAN, with Bader's analysis of the density", "program": "our DFT code", "known_error": "In our tests on over 100 crystals, our DFT code's and VASP's mean charges of an element differed by 0.01 e in the median, and by about 0.3 e at most, in perchlorates, where our DFT code's match a calculation with all the electrons."}, "notes": ["Sites are numbered by element in the order of the structure's list, and are given only where an element's atoms differ by 0.05 e or more.", "A Bader charge is not an oxidation state: in a salt it's usually smaller, and in an alloy it also counts how the atoms share the space.", "Our own script averages the atoms' charges, and gives any maximum of the density on a bond between two like atoms of a non-metal or metalloid to those atoms.", "Electrons between the atoms, as in an electride, count as an atom's unless the density has a maximum there."], "values": {"mean_charges_e": {"Sr": 1.35, "Al": 1.86, "Si": -1.61}, "charges_of_unlike_sites_e": {"Si1": -0.67, "Si2": -2.54}, "mean_basin_volumes_Å3": {"Sr": 19.6, "Al": 8.2, "Si": 31.9}}, "structure": {"cell": {"a": 4.116, "c": 12.49}, "sites": [["Sr", "2c", 0, 0, 0.2003], ["Al", "2d", "1/3", "2/3", 0.4264], ["Si", "2d", "1/3", "2/3", 0.0303], ["Si", "2d", "1/3", "2/3", 0.6336]], "relaxed_in": "r²SCAN", "starting_structure": "a calculated one, made by putting other elements into a structure from the Materials Project or the Crystallography Open Database and relaxing it with the learned potential PET-OMat"}, "ground_state": {"method": "r²SCAN", "program": "our DFT code", "energy_above_hull_meV_per_atom": 14, "magnetic_order": "none"}, "run_times": {"this_property": ["Our DFT code, r²SCAN single point with Bader charges (8 atoms, 576 k-points): 17 s on 4 vCPUs (AMD EPYC)."]}}